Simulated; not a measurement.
{"material": "amorphous Hf₇₅Si₁₃Ge₁₂ oxide", "family": "optical oxide films and glasses", "design": {"base": "Hf", "second": "Si", "second_percent": 13, "third": "Ge", "third_percent": 12, "fourth": null, "fourth_percent": 0}, "nominal_atomic_percent": {"Ge": 4.0, "Hf": 25.0, "O": 66.67, "Si": 4.33}, "method": "One cell of this glass, which learned potentials quenched from the melt and DFT then relaxed. One cell's values scatter about the glass's. Springs kept the hot anions from pairing. So fast a quench leaves more disorder than a real glass has, and the composition may really crystallise or unmix. VASP then calculated the cells in r²SCAN+rVV10 at one k-point, without spin. A learned potential proposes how the ions follow a strain or a field, and directions in which it slides are pinned. That can leave one cell's modulus a fifth too high. The moduli are Voigt's averages, an upper bound. Neighbours are counted within 1.32 times the cation's usual distance to its three nearest anions, and their means are over the cations. The mean bond length averages each kind of bond's median. The formation energy is from the elements' crystals and molecules, with no correction. The electrons' responses are plain r²SCAN's. The spectrum is of independent electrons on a finer mesh, with the empty bands raised by HSE06's shift. Tauc's line is fitted where α is 30,000 to 200,000 per cm, and no gap is given where it ends well below the cells' lowest transitions. The index is at 633 nm, from ε∞ in a finite field, with that spectrum's dispersion.", "check_against_measurements": {"summary": "Against measurements on dense films and bulk glasses of oxides and oxynitrides, this method's mean error, and its root-mean-square error in a change, were: density 1% low and 5% (45 cases); Young's modulus 18% low and 21% (29 cases); index 1% high and 3% (34 cases); dielectric constant κ 3% low and 37% (76 cases); Tauc gap 13% low and 23% (31 cases, and 1 with no value). Over amorphous materials of all sorts, they were 1% high and 2% for 50 bond lengths, and 1% high and 13% for 53 coordination numbers. No formation energy or thermal conductivity was compared.", "properties": {"density": {"bar": "met", "least_change_taken_as_resolved": "12%"}, "Young's modulus": {"bar": "missed, with an error in a change of 21% (23% among films), against a bar of 11% and 64% for predicting no change", "least_change_taken_as_resolved": "26%"}, "refractive index": {"bar": "missed, with an error in a change of 4.1% among films, against a bar of 3.5% and 19% for predicting no change", "least_change_taken_as_resolved": "7%"}, "dielectric constant κ": {"bar": "missed, with an error in a change of 37% (45% among films), against a bar of 15% and 90% for predicting no change", "least_change_taken_as_resolved": "57%"}, "Tauc gap": {"bar": "missed, with an error in a change of 23%, against a bar of 9% and 39% for predicting no change", "least_change_taken_as_resolved": "26%"}, "mean bond length": {"bar": "missed, with an error in a change of 2.7% among films, against a bar of 2% and 22% for predicting no change", "least_change_taken_as_resolved": "4%"}, "mean coordination number": {"bar": "missed, with an error in a change of 13% (15% among films), against a bar of 10% and 69% for predicting no change", "least_change_taken_as_resolved": "17%"}}}, "atoms_in_the_cell": {"Ge": 4, "Hf": 25, "O": 66, "Si": 4}, "density_g_per_cm3": 7.497, "youngs_modulus_gpa": 117.22, "mean_coordination": 5.515, "mean_bond_length_angstrom": 2.011, "formation_energy_ev_per_atom": -3.354, "static_dielectric_constant": 13.188, "refractive_index": 1.935, "tauc_gap_ev": 5.678, "bulk_modulus_gpa": 88.859, "shear_modulus_gpa": 45.784, "electronic_dielectric_constant": 3.648, "hse06_gap_between_levels_at_gamma_ev": 5.238, "failures": [], "structure_from_the_learned_potential": {"cubic_cell_side_angstrom": 10.983, "positions_angstrom": {"Ge": [[6.74, 3.368, 9.799], [9.848, 1.377, 5.907], [5.271, 1.402, 5.323], [9.53, 9.38, 5.68]], "Hf": [[2.942, 3.524, 3.857], [1.812, 8.469, 4.247], [4.617, 9.358, 2.243], [9.477, 2.044, 8.814], [6.585, 3.099, 2.538], [6.739, 0.636, 10.825], [8.471, 5.302, 1.194], [10.73, 7.615, 7.658], [0.24, 5.9, 2.866], [2.666, 6.711, 0.252], [5.005, 6.069, 3.144], [8.248, 8.343, 10.199], [7.722, 0.094, 3.266], [4.806, 8.858, 10.033], [2.226, 1.094, 1.113], [3.875, 3.693, 0.202], [5.192, 6.126, 8.446], [7.403, 7.301, 6.257], [2.449, 6.023, 6.149], [10.446, 2.501, 2.57], [4.198, 9.449, 6.685], [7.631, 7.807, 2.893], [3.891, 1.407, 8.402], [10.547, 10.235, 1.802], [8.825, 5.209, 8.428]], "O": [[0.61, 9.004, 8.88], [5.758, 1.746, 9.452], [7.852, 3.436, 8.3], [4.116, 5.513, 7.013], [6.348, 9.659, 3.312], [9.883, 2.34, 4.48], [1.816, 4.129, 5.772], [9.28, 6.317, 2.904], [9.307, 0.831, 2.132], [1.269, 6.943, 1.572], [2.704, 0.054, 7.214], [2.34, 10.298, 4.855], [9.992, 9.385, 10.923], [7.679, 10.216, 9.884], [0.076, 0.06, 6.278], [3.457, 10.957, 2.064], [1.111, 6.263, 7.613], [6.798, 5.223, 2.288], [7.033, 5.877, 7.69], [4.486, 10.245, 8.63], [8.123, 2.116, 10.386], [2.35, 2.65, 7.962], [6.351, 7.672, 9.7], [3.256, 1.884, 10.401], [3.005, 2.903, 1.841], [10.583, 0.509, 9.333], [3.519, 8.498, 0.591], [3.38, 5.47, 4.268], [10.402, 3.959, 9.436], [6.454, 6.754, 4.512], [8.685, 9.465, 2.356], [1.911, 4.706, 10.6], [3.572, 8.031, 3.36], [0.325, 9.051, 3.107], [9.308, 6.221, 6.763], [5.527, 10.077, 0.453], [1.138, 10.53, 0.205], [0.453, 2.605, 0.546], [8.712, 1.207, 7.202], [4.954, 3.958, 3.286], [1.064, 6.589, 4.528], [5.031, 2.038, 6.924], [5.633, 8.053, 7.058], [6.707, 1.771, 4.308], [10.518, 5.005, 0.862], [8.467, 8.287, 4.753], [2.887, 8.047, 6.091], [0.78, 0.898, 2.521], [5.833, 3.198, 0.612], [0.095, 8.572, 5.863], [3.905, 1.907, 4.41], [5.147, 4.36, 9.493], [9.451, 7.006, 9.27], [6.727, 1.126, 1.828], [5.777, 7.595, 2.011], [7.728, 4.896, 10.321], [8.774, 8.8, 7.199], [8.157, 7.329, 0.884], [3.953, 5.568, 1.182], [10.775, 2.697, 7.085], [3.697, 7.167, 9.419], [0.876, 3.986, 3.122], [8.616, 3.438, 2.151], [8.99, 10.887, 4.938], [1.631, 1.801, 5.502], [5.244, 10.638, 5.567]], "Si": [[0.384, 4.056, 10.795], [1.675, 0.25, 5.948], [0.136, 10.106, 9.939], [1.386, 2.898, 6.71]]}}, "structure_relaxed_by_dft": {"cubic_cell_side_angstrom": 10.946, "positions_angstrom": {"Ge": [[6.714, 3.354, 9.776], [9.772, 1.38, 5.89], [5.256, 1.415, 5.327], [9.525, 9.368, 5.677]], "Hf": [[2.921, 3.527, 3.84], [1.807, 8.416, 4.227], [4.619, 9.332, 2.235], [9.442, 2.017, 8.805], [6.567, 3.102, 2.552], [6.731, 0.638, 10.805], [8.432, 5.297, 1.174], [10.715, 7.562, 7.625], [0.223, 5.871, 2.86], [2.63, 6.71, 0.231], [4.98, 6.07, 3.121], [8.238, 8.312, 10.138], [7.696, 0.103, 3.255], [4.788, 8.824, 9.993], [2.225, 1.105, 1.115], [3.868, 3.708, 0.209], [5.183, 6.105, 8.408], [7.381, 7.294, 6.23], [2.45, 5.983, 6.135], [10.395, 2.491, 2.548], [4.159, 9.428, 6.656], [7.61, 7.786, 2.881], [3.864, 1.394, 8.398], [10.511, 10.203, 1.784], [8.802, 5.171, 8.361]], "O": [[0.663, 8.94, 8.853], [5.74, 1.731, 9.433], [7.813, 3.405, 8.271], [4.127, 5.457, 6.973], [6.336, 9.62, 3.315], [9.816, 2.338, 4.454], [1.797, 4.1, 5.737], [9.235, 6.306, 2.89], [9.259, 0.834, 2.088], [1.282, 6.944, 1.611], [2.665, 0.04, 7.217], [2.359, 10.238, 4.865], [9.995, 9.314, 10.878], [7.709, 10.206, 9.867], [0.037, 0.03, 6.246], [3.474, 10.942, 2.061], [1.11, 6.187, 7.615], [6.776, 5.221, 2.287], [7.019, 5.86, 7.644], [4.468, 10.219, 8.599], [8.116, 2.116, 10.386], [2.319, 2.636, 7.942], [6.344, 7.652, 9.645], [3.249, 1.889, 10.375], [2.988, 2.906, 1.835], [10.57, 0.48, 9.28], [3.508, 8.472, 0.595], [3.361, 5.465, 4.257], [10.369, 3.93, 9.391], [6.435, 6.751, 4.489], [8.654, 9.446, 2.333], [1.902, 4.703, 10.558], [3.584, 7.998, 3.355], [0.314, 9.052, 3.122], [9.293, 6.2, 6.712], [5.538, 10.027, 0.45], [1.165, 10.496, 0.198], [0.449, 2.59, 0.534], [8.65, 1.187, 7.199], [4.919, 3.96, 3.254], [1.057, 6.548, 4.518], [5.012, 2.038, 6.931], [5.599, 8.026, 7.03], [6.695, 1.795, 4.314], [10.484, 4.996, 0.853], [8.463, 8.272, 4.741], [2.87, 7.993, 6.072], [0.767, 0.898, 2.511], [5.825, 3.21, 0.615], [0.122, 8.524, 5.846], [3.879, 1.921, 4.425], [5.115, 4.345, 9.456], [9.435, 6.954, 9.224], [6.678, 1.138, 1.842], [5.764, 7.577, 1.97], [7.698, 4.894, 10.267], [8.756, 8.773, 7.2], [8.132, 7.313, 0.864], [3.927, 5.58, 1.169], [10.702, 2.69, 7.056], [3.685, 7.141, 9.378], [0.863, 3.965, 3.111], [8.583, 3.44, 2.134], [8.926, 10.861, 4.932], [1.587, 1.77, 5.488], [5.229, 10.61, 5.555]], "Si": [[0.383, 4.041, 10.745], [1.65, 0.224, 5.939], [0.172, 10.049, 9.9], [1.357, 2.881, 6.686]]}}, "run_times": ["melt and quench on the learned potential PET-MAD-S 1.6, 6 runs (99 to 102 atoms): 4,817 to 18,138 s each on 4 vCPUs (AMD EPYC, Intel Xeon).", "r²SCAN+rVV10 relaxation in VASP, 6 runs (99 to 102 atoms): 517 to 1,425 s each on 16 vCPUs (AMD EPYC, Intel Xeon).", "r²SCAN response to a field in VASP, 4 runs (99 to 102 atoms): 1,043 to 2,814 s each on 16 vCPUs (AMD EPYC, Intel Xeon).", "r²SCAN+rVV10 force constants in VASP, 4 runs (99 to 102 atoms): 965 to 1,401 s each on 16 vCPUs (AMD EPYC, Intel Xeon).", "r²SCAN+rVV10 elastic constants in VASP, 6 runs (99 to 102 atoms): 1,525 to 2,377 s each on 16 vCPUs (AMD EPYC, Intel Xeon).", "HSE06 levels in VASP, 4 runs (99 to 102 atoms): 199 to 307 s each on 16 vCPUs (AMD EPYC, Intel Xeon).", "r²SCAN optical spectrum in VASP, 4 runs (99 to 102 atoms): 556 to 785 s each on 16 vCPUs (AMD EPYC, Intel Xeon)."]}